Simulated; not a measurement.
{"formula": "Ra2GdCu2CoO7", "space_group": "Pmmm", "property": "relaxed structure and formation energy", "method": {"name": "r²SCAN+U (U = 3 eV on Cu and 2.3 eV on Co)", "program": "dft", "known_error": "On oxides, oxysalts and halides of mono- and divalent Cu in our tests, each left out of the fit of its elements' energies, it missed measured formation enthalpies by 0.02 eV per atom on average."}, "notes": ["DFT took every step of the relaxation. No distortion of lower symmetry was looked for, except any that an order of spins or orbitals brings, so the crystal may be unstable against one.", "The values with spin–orbit coupling rest on a further run, with no atom moved and the spins started along c. All the others leave it out.", "The hull is built from a list of measured and predicted phases of these elements, in the same method. Most of those were relaxed by a learned potential and then loosely by DFT, which in a few left the potential's cell as it was.", "The energies of the metals with a U, and of O₂, F₂ and Cl₂, each have a shift that is fitted to measured formation enthalpies.", "A label such as O1 counts that element's sites, in the structure's order.", "Our list of phases has no other structure of this formula, so none was compared.", "Nearly all the compounds of Ra from which the hull is built are copies of like elements' compounds, so a missing competing phase is likelier than usual.", "Radium has no stable isotope, so this crystal is radioactive.", "Its gap is called direct or indirect in the zone of the magnetic cell, which is twice as large as the crystal's primitive cell and folds its bands.", "In our tests on ten oxides and oxychlorides of divalent Cu, the gap in r²SCAN with a U missed measured ones by 0.4 eV on average, and was from 1.0 too narrow to 0.4 too wide.", "r²SCAN+U can choose the wrong magnetic order, or give one to a crystal that really has none.", "Where Cu is beyond divalent, the gap and the moments can be false: r²SCAN with a U gave both to LaCuO₃, whose films are paramagnetic metals (Wang et al., arXiv:2504.07369, 2025)."], "caution": "Some of these results are doubtful; see the notes after them.", "structure": {"cell": {"a": 3.91, "b": 3.899, "c": 12.062}, "sites": [["Ra", "2q", 0, 0, 0.313], ["Gd", "1a", 0, 0, 0], ["Cu", "2t", 0.5, 0.5, 0.1347], ["Co", "1h", 0.5, 0.5, 0.5], ["O", "1d", 0.5, 0, 0.5], ["O", "2r", 0, 0.5, 0.121], ["O", "2s", 0.5, 0, 0.1199], ["O", "2t", 0.5, 0.5, 0.3514]], "relaxed_in": "r²SCAN+U (U = 3 eV on Cu and 2.3 eV on Co)", "before_relaxation": {"source": "a guess, made by putting other elements into another crystal's structure, with its cell estimated from like compounds, by learned potentials and a fit to DFT's volumes", "space_group": "Pmmm", "cell": {"a": 3.89, "b": 3.917, "c": 11.849}, "sites": [["Ra", "2q", 0, 0, 0.3137], ["Gd", "1a", 0, 0, 0], ["Cu", "2t", 0.5, 0.5, 0.139], ["Co", "1h", 0.5, 0.5, 0.5], ["O", "1d", 0.5, 0, 0.5], ["O", "2r", 0, 0.5, 0.1255], ["O", "2s", 0.5, 0, 0.1252], ["O", "2t", 0.5, 0.5, 0.3485]]}}, "values": {"formation_energy_eV_per_atom": -2.078, "energy_above_hull_meV_per_atom": 30, "band_gap_eV": 0.46, "gap_is_direct": true, "least_direct_gap_eV": 0.46, "density_g_per_cm3": 8.19, "volume_Å3_per_atom": 14.14, "magnetic_order": "antiferromagnetic", "kind_of_order_is_decided_in_this_method": true, "net_moment_μB_per_formula_unit": 0.0, "formation_energy_with_spin_orbit_eV_per_atom": -2.078, "band_gap_with_spin_orbit_eV": 0.42, "dimensions_of_bonding": 3, "is_polar": false, "nearest_neighbours_Å": {"Co–O": 1.79, "Cu–O": 1.96, "Gd–O": 2.43, "Ra–O": 2.8}, "neighbours": {"Ra": "10 O at 2.80 to 3.04 Å", "Gd": "8 O (4 at 2.43 and 4 at 2.44 Å) [GdO₈ cube]", "Cu": "5 O (4 at 1.96 and 1 at 2.61 Å) [CuO₄ square]", "Co": "4 O (2 at 1.79 and 2 at 1.95 Å) [CoO₄ square]", "O1": "2 Co at 1.95 Å (180° apart) and 4 Ra at 2.98 Å", "O2 and O3": "2 Cu at 1.96 Å (170° apart), 2 Gd at 2.43 to 2.44 Å and 2 Ra at 3.03 to 3.04 Å", "O4": "1 Co at 1.79 Å, 1 Cu at 2.61 Å and 4 Ra at 2.80 Å"}, "shortest_distances_of_other_pairs_Å": {"Gd–Cu": 3.2, "Cu–Cu": 3.25, "Ra–Cu": 3.5, "Ra–Co": 3.56, "Ra–Gd": 3.78, "Ra–Ra": 3.9, "Gd–Gd": 3.9, "Co–Co": 3.9}, "lowest_mixture_of_other_formulas": [{"formula": "Ra2GdCu3O6", "space_group": "P4/mmm", "share_of_atoms": 0.513, "formation_energy_eV_per_atom": -2.098, "structure_is_by_analogy": true}, {"formula": "RaCoO3", "space_group": "P6_3/mmc", "share_of_atoms": 0.256, "formation_energy_eV_per_atom": -1.898, "structure_is_by_analogy": true}, {"formula": "RaGd2CuO5", "space_group": "Pnma", "share_of_atoms": 0.154, "formation_energy_eV_per_atom": -2.947, "structure_is_by_analogy": true}, {"formula": "Co3O4", "space_group": "Fd-3m", "share_of_atoms": 0.06, "formation_energy_eV_per_atom": -1.309, "structure_is_from": "the Materials Project"}, {"formula": "CuO", "space_group": "Cccm", "share_of_atoms": 0.017, "formation_energy_eV_per_atom": -0.803, "structure_is_from": "the Materials Project"}], "energy_above_that_mixture_meV_per_atom": 30}, "notes_on_the_results": {"notes": ["Through its 10 O, Ra shares faces with 4 Ra, 1 Gd and 4 Cu, edges with 1 Ra and 4 Co, and corners with 6 Ra and 4 Gd. Through its 8 O, Gd shares faces with 2 Ra, edges with 4 Gd and 8 Cu, and corners with 8 Ra. Through its 5 O, Cu shares faces with 4 Ra, edges with 4 Gd, and corners with 4 Cu (Cu–O–Cu 170°) and 1 Co. Through its 4 O, Co shares edges with 8 Ra, and corners with 2 Cu and 2 Co (Co–O–Co 180°).", "The formation energy is relative to bcc Ra, ferromagnetic hcp Gd, Cu's fitted energy, Co's fitted energy and O₂'s fitted energy.", "The relaxed crystal is itself among the listed phases, one built by analogy with a form of Ba₂GdCu₂CoO₇.", "Occupations of the d shells' natural orbitals, out of 1 for each spin, with U = 2.3 eV on Co and 3 eV on Cu: Cu, majority 1.00 × 3, 0.98, 0.97 and minority 1.00 × 3, 0.97, 0.44; Co, majority 1.00 × 3, 0.96, 0.58 and minority 1.00, 0.94, 0.41, 0.17, 0.16.", "The electrons with a U may settle in several states, and this is the lowest that a search found in this cell. The orbitals with a U have less symmetry than the starting structure, and the atoms were free to follow."]}, "run_times": {"relaxation_and_ground_state": ["r²SCAN+U single point, 13 runs (spin-polarised): from 75 s (13 atoms, 50 k-points) to 2.6 min (13 atoms, 96 k-points, light settings) on 4 vCPUs (Intel Xeon), summing to 23 min.", "r²SCAN+U single point, 12 runs (26 atoms, 48 k-points, spin-polarised, light settings): 32 to 83 s each on 16 vCPUs (Intel Xeon), summing to 12 min.", "r²SCAN+U search for the lowest filling of the orbitals, 2 runs (spin-polarised, light settings): 2.3 min (26 atoms, 9 k-points) and 9.3 min (13 atoms, 12 k-points) on 4 vCPUs (Intel Xeon).", "r²SCAN+U relaxation, 7 runs (spin-polarised): from 3.9 min (26 atoms, 100 k-points, 2 steps) to 17 min (26 atoms, 48 k-points, 15 steps) on 16 vCPUs (Intel Xeon), summing to 60 min.", "r²SCAN+U single point with band energies, 3 runs (26 atoms, spin-polarised): from 1.8 min (48 k-points, bands at 9 k-points) to 6.0 min (100 k-points, bands at 131 k-points) on 16 vCPUs (Intel Xeon), summing to 12 min.", "r²SCAN+U+SOC single point with band energies (26 atoms, 48 k-points, bands at 9 k-points): 11 min on 16 vCPUs (Intel Xeon).", "Together these used 28 vCPU-hours."]}}